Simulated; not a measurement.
{"formula": "RhGe2", "space_group": "I4/mcm", "property": "orbital make-up of the electronic states", "method": {"name": "r²SCAN, with Löwdin's projections of the states", "program": "our DFT code", "known_error": "In our tests on 61 crystals, our DFT code and VASP agreed within 0.05 eV on a centre and 1 point on a share nine times in ten, but another choice of orbitals often changes a share by 10 to 60% of itself, and typically moves a centre by 0.1 eV, or by 0.3 for an early metal's d and 0.7 for a metal's p."}, "notes": ["Our DFT code projects the states on free atoms' orbitals, made orthogonal by Löwdin's method, and our own script averages over energy, so counts and shares are approximate.", "A shell's centre is the mean energy of the middle 80% of its filled states, over all its element's atoms, and its marks are the means around their 10% and 90% points. Its count includes its share of the bonds, so a formally empty shell has one too.", "Energies are from the Fermi level, and states are counted down to −12 eV, or −17 for Ge 4s and Ge 4p. A shell may have gaps between its marks, so its centre is a mean and needn't be a level. Weight in a distant band can pull a mark far out, and the centre too.", "Densities of states are of both spins, and are converged to about 5%, except beside narrow peaks and in dips. Those at the Fermi level are averaged over about 0.1 eV, so beside a steep edge they take in its tail.", "The rest of the states lies in shells that aren't named, such as most elements' outer s, or in no orbital, as between the atoms. Most metals' empty p shells aren't projected on, so their neighbours' counts and shares take in part of that weight."], "values": {"filled_shells": {"Rh 4d": {"electrons_per_atom": 8.3, "centre_eV": -3.27, "lower_mark_eV": -5.9, "upper_mark_eV": -1.3}, "Ge 4s": {"electrons_per_atom": 1.5, "centre_eV": -8.67, "lower_mark_eV": -11.8, "upper_mark_eV": -2.9}, "Ge 4p": {"electrons_per_atom": 2.5, "centre_eV": -4.15, "lower_mark_eV": -9.5, "upper_mark_eV": -1.0}}, "states_at_the_fermi_level_per_eV_per_atom": 0.35, "mean_states_per_eV_per_atom_in_ranges_from_the_fermi_level": {"−1.5 to 0 eV": 0.45, "−0.3 to 0 eV": 0.38, "0 to 0.3 eV": 0.37, "0 to 1.5 eV": 0.35}, "shares_at_the_fermi_level_percent": {"Ge 4p": 44, "Rh 4d": 40, "Ge 4s": 12, "the rest": 4}, "states_at_the_fermi_level_per_eV_per_atom_of_its_element": {"Rh 4d": 0.42, "Ge 4s": 0.064, "Ge 4p": 0.24}}, "structure": {"cell": {"a": 5.852, "c": 5.494}, "sites": [["Rh", "4a", 0, 0, 0.25], ["Ge", "8h", 0.1531, 0.6531, 0]], "relaxed_in": "r²SCAN", "starting_structure": "a calculated one from the Alexandria database"}, "ground_state": {"method": "r²SCAN", "program": "our DFT code", "energy_above_hull_meV_per_atom": 123, "magnetic_order": "none"}, "notes_on_the_results": {"notes": ["Within 1.5 eV of the Fermi level the density of states, per eV and atom and averaged over about 0.1 eV, is highest (0.67) at the lower end of that range. Within 1.5 eV of the Fermi level it is lowest (0.28) at +0.90 eV.", "The remaining notes are on the crystal's structure and ground state.", "Another structure of this formula, one built by analogy in space group Cmce, lies 57 meV per atom below the crystal."]}, "run_times": {"this_property": ["Our DFT code, r²SCAN single point with density of states (6 atoms, 9×9×9 k-mesh, 16×16×16 k-mesh for the density of states): 56 s on 4 vCPUs (Intel Xeon)."]}}